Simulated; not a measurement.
{"formula": "Sc6SnSb2Se3", "space_group": "C2/m", "property": "Bader charges", "method": {"name": "r²SCAN, with Bader's analysis of the density", "program": "our DFT code", "known_error": "In our tests on over 100 crystals, our DFT code's and VASP's mean charges of an element differed by 0.01 e in the median, and by about 0.3 e at most, in perchlorates, where our DFT code's match a calculation with all the electrons."}, "notes": ["A Bader charge is not an oxidation state: in a salt it's usually smaller, and in an alloy it also counts how the atoms share the space.", "Our own script averages the atoms' charges, and gives any maximum of the density on a bond between two like atoms of a non-metal or metalloid to those atoms.", "Electrons between the atoms, as in an electride, count as an atom's unless the density has a maximum there.", "The values leave out spin–orbit coupling."], "values": {"mean_charges_e": {"Sc": 1.58, "Sn": -1.7, "Sb": -1.64, "Se": -1.5}, "mean_basin_volumes_Å3": {"Sc": 12.0, "Sn": 36.3, "Sb": 36.7, "Se": 31.1}}, "structure": {"cell": {"a": 17.564, "b": 3.999, "c": 8.074, "beta": 104}, "sites": [["Sc", "4i", 0.1647, 0, 0.5883], ["Sc", "4i", 0.1675, 0, 0.075], ["Sc", "4i", 0.4965, 0, 0.2531], ["Sn", "2a", 0, 0, 0], ["Sb", "4i", 0.3338, 0, 0.6677], ["Se", "2c", 0, 0, 0.5], ["Se", "4i", 0.3323, 0, 0.1676]], "relaxed_in": "r²SCAN", "starting_structure": "a calculated one from the Alexandria database"}, "ground_state": {"method": "r²SCAN", "program": "our DFT code", "energy_above_hull_meV_per_atom": 46, "magnetic_order": "none"}, "run_times": {"this_property": ["Our DFT code, r²SCAN single point with Bader charges (12 atoms, 405 k-points): 16 s on 16 vCPUs (AMD EPYC)."]}}